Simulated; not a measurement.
{"formula": "Cu2ZnSiS4", "space_group": "Pc", "property": "point defect", "of": {"defect": "Zn on Si's site"}, "method": {"name": "r²SCAN supercell at one k-point, searched from several starting structures in PBEsol, corrected for its size, and set against HSE06's band edges", "program": "VASP 6.6.1, with our DFT code for the band edges and the permittivity, and pydefect 0.10.1 for the correction", "known_error": "This sort of defect wasn't checked systematically, but donors' levels deeper than 0.1 eV were 0.4 eV from measured ones on average, and anion vacancies' 0.6 eV; formation energies were 0.5 eV off for Schottky and Frenkel pairs, nearly all in halides, and a like calculation of neutral oxygen vacancies was 0.8 eV off."}, "notes": ["Charges from +2 to −2 were calculated, in a supercell of 64 atoms whose images lie 11.5 Å apart. There, at one mean-value k-point, away from Γ, VASP relaxed twelve defect structures with PBEsol, and then, with r²SCAN, the best at each charge that the defect held. A relaxation stops, often at its first step in the second functional, once it is predicted to gain under 4 meV more in the first or 8 meV in the second, and that gain is counted. One that runs out of steps may have up to 50 meV left. The size correction (after Kumagai and Oba) uses a static permittivity of 8.5 to 9.0 by axis.", "Each charge's spin was chosen in PBEsol, at a k-point that splits degenerate levels, so a higher one may be the true one. Only the nearest neighbours are listed, so longer bonds may be left out. HSE06 often makes so wide a gap too narrow, by a few tenths of an eV or, in the widest, by over 2 eV, so levels may lie further from one edge or both than is given, and one just inside the true gap may be missed. The edges' error also passes into the formation energies of charged states, and of those with a shallow or localised carrier.", "The remaining notes are on the crystal's structure and ground state.", "r²SCAN puts Cu's and Ag's filled d levels too high, so such a compound's gap is typically 0.6 to 1.1 eV too narrow, and can close."], "caution": "Some of these results are doubtful; see the notes after them.", "values": {"host_band_gap_eV": 3.05, "stable_charges": [0, -1, -2], "further_charges_may_be_stable": true, "transition_levels": [{"charges": "0/-1", "above_valence_band_eV": null, "below_conduction_band_eV": null}, {"charges": "-1/-2", "above_valence_band_eV": null, "below_conduction_band_eV": null}], "formation_energy_with_fermi_level_at_valence_band_top_eV": {"0": null, "-1": null, "-2": 3.72}, "formation_energy_with_fermi_level_in_mid_gap_eV": 0.66, "growth_for_these_energies": {"favours_the_defect": "most", "chemical_potentials_from_elements_at_0_K_eV": {"Zn": -1.52, "Si": -1.4}, "in_equilibrium_with": ["solid ZnS from the Materials Project", "solid Cu₃SiS₄ from Alexandria"]}, "opposite_growth": {"chemical_potentials_from_elements_at_0_K_eV": {"Zn": -1.1, "Si": -0.28}, "in_equilibrium_with": ["solid Cu₄Si from our own calculations", "solid SiS₂ from the Materials Project", "solid Cu₅Si₂S₇ (structure by analogy)"], "adds_to_formation_energy_eV": 0.7}, "unpaired_electrons": {"0": 2, "-1": 1, "-2": 0}}, "structure": {"cell": {"a": 6.112, "b": 6.368, "c": 9.575, "beta": 129.64}, "sites": [["Cu", "2a", 0, 0.1542, 0], ["Cu", "2a", 0.2458, 0.329, 0.7508], ["Zn", "2a", 0.747, 0.3254, 0.2467], ["Si", "2a", 0.5033, 0.1732, 0.499], ["S", "2a", 0.1566, 0.175, 0.5034], ["S", "2a", 0.3762, 0.3297, 0.2586], ["S", "2a", 0.6209, 0.1424, 0.9947], ["S", "2a", 0.8625, 0.3263, 0.7397]], "relaxed_in": "r²SCAN", "starting_structure": "a calculated one from the Materials Project"}, "ground_state": {"method": "r²SCAN", "program": "our DFT code", "energy_above_hull_meV_per_atom": 0, "magnetic_order": "none"}, "notes_on_the_results": {"notes": ["Aligned by the mean electrostatic potential, HSE06's valence-band top lies 0.75 eV below r²SCAN's, and its conduction-band bottom 0.15 eV above r²SCAN's, whose gap is 2.15 eV with the supercell's settings. Unless it is said below, a deep level stays put while those edges move, so its depth changes by that edge's shift.", "At a charge of 0 and −1 the hole has a wide orbital made of the band's own states, so that hole's energy is counted from the valence-band top, and moves with it from r²SCAN to HSE06. It isn't clear whether one of its orbitals shifts with a band edge from r²SCAN to HSE06, which leaves its donor level, its acceptor level and its level (−1/−2) unsettled.", "At a charge of −2, it has 4 S at 2.30 Å, where Si had 4 S at 2.15 Å. At a charge of −1, with one unpaired electron, it has 4 S at 2.29 Å, where Si had 4 S at 2.15 Å. At a charge of 0, with two unpaired electrons, it has 4 S at 2.27 to 2.31 Å, where Si had 4 S at 2.15 Å.", "At a charge of −1 the defect can capture an electron from the conduction-band bottom, which frees 2.36 eV. Its luminescence isn't settled, since its level (−1/−2) turns on whether one of its orbitals moves with a band edge, which is in doubt, so these numbers are only for information. The atoms then move, by 0.6 amu^½ Å in mass-weighted distance, and give 0.06 eV to phonons, so the emission peaks at 2.30 eV. Of that relaxation, 0.05 eV is the correction for the cell's size, mostly for the ions' polarisation beyond it. The motion and its forces are only those within the cell. They relax too little within the cell for the phonons' energy to be told from noise, but by a classical estimate the band is 0.13 eV wide at half its height at 300 K. As it came, that energy is 34 meV, for a Huang–Rhys factor of 1.9, which is only for information. The two states' parabolas cross 20.8 eV up, which is the classical barrier to capture without light. Any error in HSE06's gap passes into these energies.", "These numbers aren't settled, and are only for information. With the Fermi level at the valence-band top, the formation energy came out at 2.75 eV at a charge of 0 and 3.02 eV at −1. Counted from the valence-band top, the runs put the level (0/−1) at 0.28 eV and the level (−1/−2) at 0.69 eV.", "With the Fermi level at the valence-band top, the formation energy is 3.30 eV at a charge of +2 and 2.87 eV at +1. By these runs those charges are never stable, and in a larger cell the defect may not keep them.", "With the Fermi level less than 1.19 eV below the conduction-band bottom its energy is below zero, so it would form until it had pushed the Fermi level back."]}, "run_times": {"this_property": ["Our DFT code, r²SCAN single point (16 atoms, 36 k-points): 18 s on 4 vCPUs (Intel Xeon Platinum 8488C).", "Our DFT code, HSE06 single point with band energies (16 atoms, 36 k-points, bands at 3 k-points): 1.7 min on 16 vCPUs (AMD EPYC).", "Our DFT code, r²SCAN single point with band energies (16 atoms, 64 k-points, bands at 4 k-points): 24 s on 4 vCPUs (AMD EPYC).", "Our DFT code, r²SCAN DFPT Γ-point phonons, permittivity and Born charges with their ground state (16 atoms, 54 k-points, further k-points of its own for the field's response): 7.7 min on 4 vCPUs (Intel Xeon Platinum 8259CL).", "pydefect, finite-size charge corrections, 15 runs: 2 s each on 4 vCPUs (AMD EPYC), summing to 30 s.", "Its runs, timed or not, include those on the perfect crystal, and any on an element, but not those behind its hull of competing phases."]}}